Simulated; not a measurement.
{"formula": "SrMn6O12", "space_group": "C2/m", "property": "effective masses", "method": {"name": "r²SCAN+U without spin–orbit coupling or phonons, as the bare bands' conductivity masses, averaged over each edge's carriers at 300 K", "program": "The DFT code and BoltzTraP2 26.3.1"}, "notes": ["A carrier's mass is the harmonic mean over directions.", "The distance to the next band is the least at one k-point, among the states within 0.1 eV of the edge.", "The moments are held in their order, which a real crystal may have lost at 300 K. Another order, even of nearly the same energy, can halve or double a heavy mass.", "Values are capped at 50 mₑ. A heavier mass is only rough, and the interpolation's noise can make it far too light.", "The calculated cell is nearly 6 copies of a smaller one. That folds the bands, so the next band can be the same one, brought from another wavevector.", "These masses can depend strongly on the U, and with the same U two codes differed by a quarter in one of our tests. Real carriers in such a crystal may hop as small polarons, which are left out.", "The remaining notes are on the crystal's structure and ground state.", "In our tests on oxides, the gap in r²SCAN with a U missed measured ones by 0.5 eV on average, and was about as often too wide as too narrow.", "r²SCAN+U can choose the wrong magnetic order, or give one to a crystal that really has none."], "caution": "Some of these results are doubtful; see the notes after them.", "values": {"electron_mass_mₑ": 3.8, "electron_masses_by_direction_mₑ": {"along b": 1.4, "at 2° from a": 13, "at 2° from the normal to the ab plane": "over 50"}, "electron_density_of_states_mass_mₑ": 4.8, "effective_density_of_conduction_states_at_300_K_per_cm3": 2.6e+20, "distance_to_the_next_conduction_band_of_its_spin_eV": 0.11, "hole_mass_mₑ": 3.7, "hole_masses_by_direction_mₑ": {"along b": 1.3, "at 3° from the normal to the ab plane": 47, "at 3° from a": "over 50"}, "hole_density_of_states_mass_mₑ": 6.3, "effective_density_of_valence_states_at_300_K_per_cm3": 4e+20, "distance_to_the_next_valence_band_of_its_spin_eV": 0.18}, "structure": {"cell": {"a": 13.386, "b": 8.633, "c": 9.561, "beta": 131.48}, "sites": [["Sr", "4g", 0, 0.2265, 0], ["Mn", "4i", 0.1621, 0, 0.8174], ["Mn", "4i", 0.361, 0, 0.5396], ["Mn", "8j", 0.1447, 0.1665, 0.4733], ["Mn", "8j", 0.1629, 0.3324, 0.8158], ["O", "4i", 0.1378, 0, 0.5956], ["O", "4i", 0.1679, 0, 0.3608], ["O", "4i", 0.1968, 0, 0.0487], ["O", "4i", 0.4549, 0, 0.2577], ["O", "8j", 0.0385, 0.1634, 0.7354], ["O", "8j", 0.1363, 0.3361, 0.5848], ["O", "8j", 0.1625, 0.3265, 0.3499], ["O", "8j", 0.2138, 0.3344, 0.082]], "relaxed_in": "r²SCAN+U (U = 1.7 eV on Mn)", "starting_structure": "a guess, made by putting other elements into another crystal's structure, and relaxing or resizing it with learned potentials"}, "ground_state": {"method": "r²SCAN+U", "program": "dft", "energy_above_hull_meV_per_atom": 0, "magnetic_order": "antiferromagnetic"}, "notes_on_the_results": {"notes": ["Electrons: 1.42 mₑ along b, 12.9 at 2° from a and 150 at 2° from the normal to the ab plane, with a harmonic mean of 3.80. Their density-of-states mass, with all bands and valleys, is 4.80 mₑ. At the edge's own wavevector, the next band of its spin lies 0.21 eV higher. Among the states within 0.1 eV of the edge, that vertical distance falls to about 0.11 eV.", "Holes: 1.27 mₑ along b, 47.4 at 3° from the normal to the ab plane and 160 at 3° from a, with a harmonic mean of 3.68. Their density-of-states mass, with all bands and valleys, is 6.33 mₑ. At the edge's own wavevector, the next band of its spin lies 0.25 eV lower. Among the states within 0.1 eV of the edge, that vertical distance falls to about 0.18 eV.", "The gap of these bands, 0.45 eV, is well under HSE06's, 1.54, but HSE06 can overstate the gaps of such compounds, so either may be the nearer.", "The real crystal may be a metal, without these band edges."], "on_the_method": {"known_error": "We have no test on magnets or on bands as narrow as its electrons' and holes', whose masses depend strongly on the functional and the U, and whose real carriers often hop as small polarons."}}, "run_times": {"this_property": ["r²SCAN+U single point with band energies, 8 runs (76 atoms, 50 k-points, spin-polarised): from 70 s (bands at 2 k-points) to 9.2 min (bands at 160 k-points) on 16 vCPUs (AMD EPYC), summing to 46 min.", "BoltzTraP2, band interpolation and Boltzmann transport (76 atoms, 22 bands, 271 irreducible k-points): 4 s on 4 vCPUs (AMD EPYC).", "Together these used 12 vCPU-hours."]}}